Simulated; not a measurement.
{"guest": "F", "face": "TaSi₂(10-12)", "about": "F on the face and between the atoms under it. That bears on whether it gathers at the face of a growing film of TaSi2, or is buried in it. The face was cut from the crystal with a = 4.80, c = 6.59 Å, with Si outermost.", "coverage": "10 F atoms in the cell, or 9.8 on each nm². One goes under the face while the others stay on their sites.", "method": "Plane-wave PAW DFT in VASP 6.6.1, with its usual datasets at 450 eV. rev-vdW-DF2 made the structures, from the proposals of the learned potential PET-MAD. RPBE, BEEF-vdW and r²SCAN+rVV10 are single points on those, with all lengths scaled to each one's own lattice. The face is an ideal one, in a small cell with no other defect, and energies are electronic unless they say otherwise. The slab is Ta24Si52, 10.2 Å thick with its lowest 24 atoms held, in a cell of 1.02 nm² by 23.9 Å. Its k-mesh is 2×2 shifted for structures and 4×3 shifted for energies, which are extrapolated from a Gaussian smearing of 0.2 eV, and have a dipole correction. The slab's runs have no spin, and each state was tested for a magnet from one start in rev-vdW-DF2. As the clean slab relaxed, an atom moved by 0.37 Å from the ideal cut. Against rev-vdW-DF2's, lengths are +0.6% in RPBE, +0.0% in BEEF-vdW, -0.5% in r²SCAN+rVV10. A depth is measured from the surface that a ball of radius 4 Å traces as it rolls over the film's nuclei. An atom is on the face where that is negative, shallow down to 2.15 Å, and deep from there to 4.3 Å.", "search": "PET-MAD relaxed 64 layers on the lone atom's sites, and DFT 3 of them. The layer is the lowest whose atoms all stay apart and on the face. It was then lowered by 1 move of a single atom to a better site on the face. The atom that goes under is PET-MAD's most weakly bound, among those whose removal moves no other by over 0.9 Å, if there are any. PET-MAD relaxed 480 starts of that atom, on the face and under it, and found 103 minima that leave the other atoms on their sites. DFT relaxed the lowest few of each zone, and also started in up to three shallow holes where PET-MAD has no minimum. A zone's state is the lowest that ended there. Any structure in which whole planes of the film had slid was set aside, even if lower, since these values are for the unfaulted film. PET-MAD then tried 96 bands between near minima, and 48 pushes of the atom. A top is the highest saddle that DFT converged on the lowest route that was found between two states, and was followed down on both sides. A route may begin at any site on the face whose depth is less than −0.8 Å, since moves along the face are taken to be easier. A lower state or route may exist, and a hop this near the face needn't have the bulk's barrier. Last, as a test, each buried state with a film atom over 0.6 Å off its clean site was shaken at random, by about 0.08 Å an atom, and relaxed again. One such shake can miss an unstable state.", "known_errors": ["Our check against measurements, mostly quoted ones, had only lone atoms in pure metals, with no halogen and only two on a lattice site. It added the interstitials' zero-point energies. For the deepest H's energy against the enthalpy of solution in the bulk, in 14 cases (H), rev-vdW-DF2 was off by a mean 0.11 eV (24% of their mean size), and by 21% in the changes between them, which met our mark. The first figure is 42% in RPBE, 52% in BEEF-vdW and 23% in r²SCAN+rVV10. For the face's state against the deepest, beside the enthalpy of segregation, in 15 cases (C, S, Si and H), rev-vdW-DF2 was off by a mean 0.29 eV (23% of their mean size), and by 56% in the changes between them, which missed our mark. The first figure is 25% in RPBE, 25% in BEEF-vdW and 30% in r²SCAN+rVV10. Those on a lattice site were off by 0.70 eV (50%) and 0.75 eV (79%), against measurements that we had marked beforehand as weak.", "For the barriers against measured ones, most of which are of diffusion in the bulk and were set beside the inner hop's, in 15 cases (C, H, N and O), rev-vdW-DF2 was off by a mean 0.24 eV (18% of their mean size), and by 34% in the changes between them, which missed our mark. The first figure is 17% in RPBE, 19% in BEEF-vdW and 19% in r²SCAN+rVV10.", "In random samples, the differences between a case's states and tops moved by a mean 0.01 eV (1% of their mean size) and at most 0.10 eV, in 174 cases, with two more k-points each way in rev-vdW-DF2. Lone atoms' formation energies then moved by a mean 0.01 eV (1% of their mean size) and at most 0.14 eV, in 171 cases. The Bader charges' grid wasn't tested.", "Our DFT code, a second code with its own datasets, differed on the energies between states and tops by a mean 0.02 eV (1% of their mean size) and at most 0.14 eV, in 122 cases, and in r²SCAN+rVV10 by a mean 0.02 eV (1% of their mean size) and at most 0.15 eV, in 122 cases. It didn't repeat the formation energies.", "On lattice sites, a larger slab moved those differences in rev-vdW-DF2 by a mean 0.11 eV (13% of their mean size) and at most 0.53 eV, in 18 cases, and the formation energies by a mean 0.09 eV (5% of their mean size) and at most 0.59 eV, in 20 cases.", "Between the atoms, a larger slab moved those differences in rev-vdW-DF2 by a mean 0.08 eV (4% of their mean size) and at most 0.37 eV, in 9 cases, and the formation energies by a mean 0.05 eV (4% of their mean size) and at most 0.20 eV, in 9 cases.", "With three times the starts, on the same potential, 1 of 119 states and 1 of 15 tops were new or over 0.05 eV lower."], "barriers": {"from the face to the shallow state": "None is given, as the shallow state fell when shaken.", "from the shallow state to the deep state": "None is given, as the shallow state fell when shaken."}, "doubts": ["Some of these results are doubtful; see the notes after them."], "notes_on_the_results": {"doubts": ["The layer has rebuilt the face, with one of the film's atoms 1.4 Å off its clean site. The film's sites are counted from that form, and other such forms may be lower.", "The state on the face isn't the lowest that was found. A structure with one of the film's atoms moved by over 1.5 Å lies 0.64 eV lower, in rev-vdW-DF2 on the structures' mesh, and such structures weren't sought for themselves.", "The shallow state isn't the lowest that was found. A structure with one of the film's atoms moved by over 1.5 Å lies 1.83 eV lower, in rev-vdW-DF2 on the structures' mesh, and such structures weren't sought for themselves.", "The deep state isn't the lowest that was found. A structure with one of the film's atoms moved by over 1.5 Å lies 0.63 eV lower, in rev-vdW-DF2 on the structures' mesh, and such structures weren't sought for themselves."]}, "run_times": ["rev-vdW-DF2 single points on a crystal at several volumes in VASP (9 atoms): 716 s on 16 vCPUs (AMD EPYC).", "RPBE single points on a crystal at several volumes in VASP (9 atoms): 119 s on 16 vCPUs (AMD EPYC).", "BEEF-vdW single points on a crystal at several volumes in VASP (9 atoms): 758 s on 16 vCPUs (AMD EPYC).", "r²SCAN+rVV10 single points on a crystal at several volumes in VASP (9 atoms): 454 s on 16 vCPUs (AMD EPYC).", "a search with the learned potential PET-MAD, 11 runs (76 to 86 atoms): 24 to 6,013 s each on 16 vCPUs (AMD EPYC, Intel Xeon).", "rev-vdW-DF2 relaxation of a slab in VASP, with the learned potential PET-MAD choosing the steps, 32 runs (76 to 86 atoms): 406 to 2,574 s each on 16 vCPUs (AMD EPYC, Intel Xeon).", "rev-vdW-DF2 single point on a slab in VASP, with Bader's charges by critic2, 8 runs (76 to 86 atoms): 474 to 1,044 s each on 16 vCPUs (AMD EPYC, Intel Xeon).", "RPBE, BEEF-vdW and r²SCAN+rVV10 single points on a slab in VASP, 6 runs (76 to 86 atoms): 1,890 to 5,526 s each on 16 vCPUs (AMD EPYC, Intel Xeon).", "rev-vdW-DF2 test for spin in VASP (76 atoms): 762 s on 16 vCPUs (Intel Xeon).", "rev-vdW-DF2 test for spin, force constants of a guest, and single point without it in VASP, 5 runs (86 atoms): 1,226 to 1,851 s each on 16 vCPUs (AMD EPYC, Intel Xeon).", "rev-vdW-DF2 search for a saddle in VASP, with the learned potential PET-MAD choosing the steps, 10 runs (86 atoms): 755 to 1,913 s each on 16 vCPUs (AMD EPYC, Intel Xeon).", "rev-vdW-DF2 band between two minima in VASP, with the learned potential PET-MAD choosing the steps, 3 runs (86 atoms): 3,448 to 8,847 s each on 32 vCPUs (AMD EPYC, Intel Xeon).", "rev-vdW-DF2 relaxations from a saddle's two sides in VASP, with the learned potential PET-MAD choosing the steps, 2 runs (86 atoms): 2,100 to 3,414 s each on 16 vCPUs (AMD EPYC).", "rev-vdW-DF2 relaxation of a molecule, and its single points in four functionals, in VASP, 2 runs (2 atoms): 132 to 278 s each on 16 vCPUs (AMD EPYC, Intel Xeon)."]}